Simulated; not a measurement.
{"formula": "Sr2PaSe4", "space_group": "Pbam", "property": "electric field gradients and quadrupole couplings", "method": {"name": "r²SCAN+rVV10", "program": "dft", "known_error": "In our tests on 74 crystals, none a known magnet or with a U, 83 quadrupole couplings lay typically 10% from the measured ones, but small ones can be far off, and in four salts with nearly degenerate d orbitals Fe's Mössbauer splittings were mostly 1.6 to 3 times too large."}, "notes": ["The gradients are for atoms at rest. Vzz is the tensor's principal value of largest size. A coupling is the size of eQVzz/h, for the isotope's tabulated quadrupole moment Q (Stone, IAEA, INDC(NDS)-0833, 2021). A site's number counts its element's sites in the structure's order.", "Spin–orbit coupling is left out, which can move the gradients at and beside Pa. In our tests it moved some heavy elements' by next to nothing, and Bi's in Bi₂Se₃ by over half.", "The gradients are those of the magnetic state, whose order, uneven filling of the orbitals or slight distortion can give a site a gradient or an asymmetry that the structure's symmetry forbids. Where it makes a site's atoms differ, the largest is given. An NQR line leaves out the hyperfine field of that order, which would split it.", "The remaining notes are on the crystal's structure and ground state.", "Few compounds of Pa have been made, so a missing competing phase is likelier than usual.", "A partly filled 5f shell has several states in r²SCAN, and a calculation can end in one that is up to 0.1 eV per atom above the lowest, with another gap and another ranking of the magnetic orders.", "r²SCAN puts the filled 5f levels of protactinium too high and the empty ones too low, so the real gap may be much wider than r²SCAN's.", "With spin–orbit coupling a gap in r²SCAN+rVV10 is usually too narrow, so it needn't be nearer the real one than the gap without.", "r²SCAN+rVV10 can choose the wrong magnetic order, or give one to a crystal that really has none."], "caution": "Some of these results are doubtful; see the notes after them.", "values": {"sites": {"Sr": {"Vzz_1e21_V_per_m2": 3.57, "asymmetry": 0.7, "Vzz_axis": "at 73° to its shortest bond (to Se)", "isotope": "87Sr", "quadrupole_coupling_size_MHz": 26.3, "highest_NQR_line_MHz": 4.21}, "Pa": {"Vzz_1e21_V_per_m2": null}, "Se1": {"Vzz_1e21_V_per_m2": 1.97, "asymmetry": 0.15}, "Se2": {"Vzz_1e21_V_per_m2": -4.1, "asymmetry": 0.18}}}, "structure": {"cell": {"a": 7.675, "b": 12.632, "c": 4.383}, "sites": [["Sr", "4g", 0.089, 0.3161, 0], ["Pa", "2b", 0, 0, 0.5], ["Se", "4g", 0.2369, 0.0479, 0], ["Se", "4h", 0.1312, 0.7917, 0.5]], "relaxed_in": "r²SCAN+rVV10", "starting_structure": "a calculated one from the Alexandria database"}, "ground_state": {"method": "r²SCAN+rVV10", "program": "dft", "energy_above_hull_meV_per_atom": 20, "magnetic_order": "antiferromagnetic"}, "notes_on_the_results": {"notes": ["In 10²¹ V/m², Vzz comes out as −18.7 (asymmetry 0.94) at Pa. That isn't given as a value, since the f shell may be partly filled, and this calculation can't be relied on for which of its orbitals are filled.", "Where the asymmetry is near 1, Vzz's sign and axis say little.", "The remaining notes are on the crystal's structure and ground state.", "The ground state's moments on protactinium are the spins alone, without the orbital moments that spin–orbit coupling brings. The real moments on protactinium, and their order, may be quite different, or they may vanish.", "The ground state's band edges weren't searched for again with spin–orbit coupling, so its gap with that may be too wide."]}, "run_times": {"this_property": ["r²SCAN+rVV10 single point with electric field gradients (28 atoms, 120 k-points, spin-polarised): 2.5 min on 16 vCPUs (Intel Xeon)."]}}